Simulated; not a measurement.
{"material": "amorphous Pr₀.₉Hf₀.₁O₁.₅₅ on InGaAs₂", "family": "amorphous insulators on silicon, germanium and other cubic channels", "design": {"channel": "InGaAs2", "host": "Pr", "guest": "Hf", "share": 0.1, "nitrogen": 0}, "what": "one cell of amorphous Pr₀.₉Hf₀.₁O₁.₅₅", "formula": "Hf4Pr34O59", "method": "Quenched from the melt with the learned potential PET-MAD, which also gave the vibrations, and relaxed with its cell in r²SCAN (our DFT code). The gap with vibrations is from one snapshot, so its difference from the gap at rest is noisy. A gap is at Γ. It passes over one filled level for every 20 anions, and up to as many empty ones that are spread over fewer than ten atoms. The optical permittivity is from r²SCAN in VASP.", "check_against_measurements": {"summary": "This method failed its check, against internal photoemission from one group on 12 channels and photoemission from seven groups on silicon. Between channels, a change in the insulator's conduction edge over the channel's valence edge was 0.68 eV off (root mean square), where 0.5 was allowed and predicting no change gives 0.70. A change of insulator was 0.69 eV off for electrons, against 0.64, and 0.87 for holes, against 0.92. Without silica, both were about twice as far off as predicting no change. Against internal photoemission, the conduction edges of insulators other than silica lay 0.5 eV too low on silicon, on average, and 0.5 eV too high on germanium. Barriers for holes were 0.7 eV too high on average, and Al₂O₃'s and HfO₂'s on silicon 0.9 to 2.3 eV too high. Nine of the alloy channels weren't compared, SiGe among them. The channel's gap, which the barrier for electrons subtracts, is unchecked, as are the density, the permittivity and the bonds.", "properties": {}}, "known_limit": "Where our DFT code holds a lanthanide's 4f shell in the core, it uses pslibrary's PAW files with an added f projector. That projector was set by agreement with VASP, so a repeat in VASP isn't wholly independent.", "caveats": ["The learned potential treated Pr as La. DFT has Pr with its 4f shell in the core, so the edges leave out any 4f levels.", "By our own rule, a cell is partly crystallised if its cations' strongest Bragg peak is over half a perfect crystal's. Glassy ones have 0.15 to 0.4 of it, and some lie between.", "The hybrid's gaps of these glasses can miss those of real films by about 2 eV either way. Silica's is 9.9 eV against a measured 8.9 (Afanas'ev and Stesmans, 2000)."], "quench_ps": 13.8, "partly_crystallised": false, "density_g_cm3": 6.474, "optical_permittivity_zz": 4.159, "gap_ev": {"r2scan": 3.455, "hse06": 4.418, "dielectric_dependent_pbe0": 5.071, "dielectric_dependent_pbe0_with_vibrations": 4.63}, "cations": {"Hf": {"anions_around": 5.75, "median_bond_angstrom": 2.097}, "Pr": {"anions_around": 6.412, "median_bond_angstrom": 2.428}}, "largest_force_left_ev_angstrom": 0.056, "structure_from_learned_potential": {"lattice_angstrom": [[11.821, 0.0, 0.0], [0.0, 11.821, 0.0], [0.0, 0.0, 11.821]], "sites_fractional": [["O", 0.9386, 0.7905, 0.0145], ["O", 0.4251, 0.5683, 0.8556], ["O", 0.2581, 0.6244, 0.0569], ["O", 0.7184, 0.4846, 0.3893], ["Pr", 0.3078, 0.8731, 0.783], ["Pr", 0.6302, 0.7073, 0.7092], ["O", 0.213, 0.2812, 0.8023], ["Pr", 0.3129, 0.9423, 0.1993], ["Pr", 0.1173, 0.3597, 0.6549], ["O", 0.2396, 0.5587, 0.4517], ["O", 0.2405, 0.4452, 0.2353], ["Pr", 0.8115, 0.4472, 0.6497], ["O", 0.1872, 0.3206, 0.0368], ["O", 0.6693, 0.3052, 0.6901], ["O", 0.0484, 0.9911, 0.3887], ["Hf", 0.6776, 0.656, 0.4219], ["Pr", 0.2816, 0.3643, 0.4192], ["O", 0.9421, 0.2751, 0.689], ["Pr", 0.6388, 0.4731, 0.1953], ["Pr", 0.3757, 0.3311, 0.1488], ["O", 0.675, 0.2335, 0.9308], ["O", 0.5188, 0.6103, 0.4676], ["Pr", 0.5041, 0.1242, 0.9327], ["O", 0.299, 0.9726, 0.6145], ["Pr", 0.3585, 0.5952, 0.6293], ["Pr", 0.8312, 0.6049, 0.9327], ["Pr", 0.8242, 0.8978, 0.8702], ["O", 0.0407, 0.1234, 0.9126], ["Hf", 0.8722, 0.0332, 0.3496], ["O", 0.8522, 0.9107, 0.23], ["O", 0.4449, 0.8276, 0.1136], ["Pr", 0.4637, 0.8922, 0.4951], ["O", 0.4907, 0.0936, 0.5195], ["Hf", 0.1142, 0.7114, 0.0323], ["Pr", 0.8616, 0.2196, 0.8572], ["Pr", 0.9809, 0.0856, 0.6127], ["Pr", 0.5897, 0.4042, 0.8575], ["O", 0.307, 0.824, 0.3667], ["Pr", 0.0673, 0.6764, 0.728], ["O", 0.4211, 0.3107, 0.9475], ["O", 0.5899, 0.5231, 0.6987], ["Pr", 0.8341, 0.3182, 0.354], ["Pr", 0.0363, 0.5701, 0.4193], ["Pr", 0.112, 0.1707, 0.3338], ["Pr", 0.8754, 0.726, 0.2063], ["O", 0.5915, 0.0493, 0.087], ["O", 0.8386, 0.0439, 0.9944], ["O", 0.5232, 0.0887, 0.7484], ["O", 0.2001, 0.5243, 0.7374], ["O", 0.9298, 0.1775, 0.441], ["O", 0.9478, 0.1355, 0.2158], ["O", 0.4571, 0.7838, 0.6821], ["O", 0.8216, 0.0615, 0.7458], ["O", 0.826, 0.9906, 0.508], ["O", 0.0332, 0.3734, 0.3401], ["Pr", 0.0134, 0.9945, 0.0842], ["Pr", 0.7467, 0.1797, 0.1121], ["O", 0.8116, 0.4397, 0.8394], ["O", 0.6697, 0.7721, 0.9067], ["Pr", 0.3102, 0.6259, 0.2561], ["O", 0.8606, 0.6972, 0.3906], ["O", 0.1748, 0.2085, 0.5303], ["O", 0.1468, 0.8418, 0.1395], ["O", 0.0308, 0.5642, 0.9731], ["Pr", 0.1656, 0.8666, 0.5018], ["O", 0.9932, 0.505, 0.6035], ["O", 0.5819, 0.2875, 0.1704], ["O", 0.3728, 0.3755, 0.5954], ["O", 0.7547, 0.6248, 0.5753], ["O", 0.4555, 0.5327, 0.152], ["O", 0.6496, 0.8112, 0.5027], ["O", 0.3085, 0.0697, 0.8598], ["O", 0.4614, 0.368, 0.3563], ["O", 0.3156, 0.1879, 0.2895], ["O", 0.1601, 0.7752, 0.8839], ["O", 0.4917, 0.9685, 0.3111], ["Pr", 0.5626, 0.411, 0.5238], ["Pr", 0.6694, 0.1249, 0.6178], ["O", 0.6546, 0.5394, 0.0041], ["O", 0.6736, 0.691, 0.2457], ["O", 0.1985, 0.0798, 0.0896], ["Pr", 0.3528, 0.1569, 0.6606], ["O", 0.0485, 0.6213, 0.211], ["Pr", 0.6224, 0.8998, 0.1957], ["Pr", 0.8648, 0.8038, 0.5623], ["Pr", 0.2679, 0.4656, 0.908], ["Hf", 0.1941, 0.1741, 0.9397], ["O", 0.7227, 0.0976, 0.2941], ["O", 0.0418, 0.7233, 0.5287], ["O", 0.0171, 0.9044, 0.6616], ["O", 0.8363, 0.3817, 0.1624], ["Pr", 0.4963, 0.6686, 0.0051], ["O", 0.8595, 0.7167, 0.7665], ["O", 0.2342, 0.7464, 0.6543], ["Pr", 0.0517, 0.4312, 0.1416], ["Pr", 0.5299, 0.1681, 0.3381], ["O", 0.6707, 0.2572, 0.46]]}, "structure_after_r2scan": {"lattice_angstrom": [[12.034, -0.037, 0.202], [-0.037, 11.445, 0.093], [0.202, 0.093, 12.013]], "sites_fractional": [["O", 0.9536, 0.8269, 0.0179], ["O", 0.4275, 0.7099, 0.8804], ["O", 0.2109, 0.6051, 0.0426], ["O", 0.6833, 0.4749, 0.3676], ["Pr", 0.3166, 0.8588, 0.785], ["Pr", 0.5981, 0.6822, 0.7414], ["O", 0.2494, 0.2665, 0.7813], ["Pr", 0.3265, 0.9826, 0.2066], ["Pr", 0.142, 0.3696, 0.6585], ["O", 0.225, 0.5102, 0.5029], ["O", 0.2345, 0.4546, 0.2536], ["Pr", 0.8459, 0.4637, 0.6706], ["O", 0.2102, 0.3525, 0.0064], ["O", 0.6943, 0.3324, 0.6814], ["O", 0.0361, 0.0085, 0.4046], ["Hf", 0.6703, 0.6449, 0.4147], ["Pr", 0.3088, 0.3551, 0.41], ["O", 0.9657, 0.2812, 0.6958], ["Pr", 0.5981, 0.4755, 0.1864], ["Pr", 0.3514, 0.2944, 0.1416], ["O", 0.688, 0.2075, 0.9447], ["O", 0.5079, 0.6006, 0.4694], ["Pr", 0.5169, 0.0972, 0.9535], ["O", 0.2974, 0.9813, 0.6161], ["Pr", 0.357, 0.5937, 0.6129], ["Pr", 0.821, 0.6065, 0.932], ["Pr", 0.8596, 0.904, 0.8545], ["O", 0.0662, 0.1416, 0.9137], ["Hf", 0.8643, 0.0285, 0.3606], ["O", 0.85, 0.8976, 0.2511], ["O", 0.435, 0.8134, 0.156], ["Pr", 0.4528, 0.8872, 0.4945], ["O", 0.5124, 0.075, 0.5333], ["Hf", 0.1017, 0.7377, 0.0217], ["Pr", 0.8809, 0.2215, 0.8635], ["Pr", 0.9726, 0.093, 0.6065], ["Pr", 0.6115, 0.3701, 0.8628], ["O", 0.2912, 0.8311, 0.3651], ["Pr", 0.0803, 0.6798, 0.7085], ["O", 0.444, 0.3129, 0.961], ["O", 0.5004, 0.508, 0.7427], ["Pr", 0.8082, 0.3227, 0.3374], ["Pr", 0.0616, 0.5606, 0.4143], ["Pr", 0.0866, 0.1994, 0.3385], ["Pr", 0.89, 0.7119, 0.2146], ["O", 0.6318, 0.9603, 0.0574], ["O", 0.8749, 0.053, 0.9828], ["O", 0.5428, 0.1524, 0.7626], ["O", 0.2243, 0.5348, 0.7584], ["O", 0.9006, 0.1856, 0.4472], ["O", 0.9328, 0.1322, 0.2186], ["O", 0.4723, 0.7921, 0.6667], ["O", 0.8264, 0.0762, 0.7447], ["O", 0.8201, 0.9757, 0.5185], ["O", 0.9953, 0.394, 0.3039], ["Pr", 0.0327, 0.0182, 0.0819], ["Pr", 0.7473, 0.1233, 0.1099], ["O", 0.8222, 0.4253, 0.8581], ["O", 0.7022, 0.7737, 0.8807], ["Pr", 0.2984, 0.6683, 0.2099], ["O", 0.85, 0.6582, 0.3991], ["O", 0.1512, 0.242, 0.5111], ["O", 0.1751, 0.8567, 0.1121], ["O", 0.9714, 0.5968, 0.0467], ["Pr", 0.1674, 0.8876, 0.4962], ["O", 0.0152, 0.5138, 0.6047], ["O", 0.4638, 0.1302, 0.141], ["O", 0.4037, 0.3395, 0.5714], ["O", 0.7108, 0.605, 0.5832], ["O", 0.4346, 0.5599, 0.1066], ["O", 0.6382, 0.8146, 0.434], ["O", 0.331, 0.0556, 0.8751], ["O", 0.4697, 0.3539, 0.2889], ["O", 0.2859, 0.1749, 0.3122], ["O", 0.1488, 0.7776, 0.8682], ["O", 0.4797, 0.9761, 0.3222], ["Pr", 0.5798, 0.4168, 0.5465], ["Pr", 0.6775, 0.1326, 0.62], ["O", 0.6436, 0.5412, 0.9854], ["O", 0.6776, 0.6755, 0.2291], ["O", 0.2099, 0.1245, 0.0963], ["Pr", 0.3785, 0.1556, 0.6733], ["O", 0.0769, 0.6538, 0.2361], ["Pr", 0.6258, 0.8842, 0.2421], ["Pr", 0.8608, 0.7802, 0.5615], ["Pr", 0.3365, 0.5048, 0.9146], ["Hf", 0.2193, 0.1885, 0.9283], ["O", 0.7092, 0.0763, 0.3035], ["O", 0.0404, 0.737, 0.513], ["O", 0.9831, 0.8926, 0.6857], ["O", 0.7178, 0.3163, 0.1749], ["Pr", 0.5435, 0.7266, 0.0211], ["O", 0.876, 0.6642, 0.749], ["O", 0.2443, 0.754, 0.6317], ["Pr", 0.0895, 0.4605, 0.1309], ["Pr", 0.534, 0.1646, 0.3485], ["O", 0.662, 0.2564, 0.4646]]}, "run_times": ["r²SCAN and HSE06 on the channel's crystal in our DFT code (8 atoms): 279 s on 16 vCPUs (AMD EPYC).", "melt, quench and vibrations of the glass with PET-MAD, 6 runs (97 atoms): 2,466 to 2,612 s each on 4 vCPUs (AMD EPYC).", "r²SCAN relaxation of the glass in our DFT code, 6 runs (97 atoms): 261 to 1,078 s each on 16 vCPUs (AMD EPYC, Intel Xeon).", "levels of the glass in our DFT code, once with HSE06 and twice with dielectric-dependent PBE0, 6 runs (97 atoms): 232 to 570 s each on 16 vCPUs (AMD EPYC, Intel Xeon).", "melt and quench of the insulator on the channel with PET-MAD, 10 runs (230 atoms): 628 to 1,775 s each on 16 vCPUs (AMD EPYC, Intel Xeon).", "r²SCAN relaxation of the stack in our DFT code, 10 runs (230 atoms): 394 to 1,621 s each on 16 vCPUs (AMD EPYC, Intel Xeon)."]}